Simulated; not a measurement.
{"step": "Ru(CH3CH)* → Ru* + CH3CH*", "face": "Ru(10-11)", "about": "Part of a network of reactions for the thermal atomic layer deposition of Ru on itself. The slab was cut from the crystal at rev-vdW-DF2's lattice (a = 2.711, c = 4.276 Å), and is 6.5 Å thick, with its lowest 50% of atoms held. In rev-vdW-DF2 its surface energy is 10% above that of the lowest face that was tried, (0001). In rev-vdW-DF2's tests of this slab with Cl, CO and an adatom, a finer k-mesh than the energies' moved an energy of adsorption by up to 0.02 eV (1.0%), a wider cell (where the site was the same) by 0.008 eV (0.4%), and more held layers by 0.09 eV (4.8%), where the percentages are of those energies' mean size.", "method": "Plane-wave PAW DFT in our DFT code. rev-vdW-DF2 made the structures and vibrations, from starts that learned potentials proposed, and r²SCAN+rVV10, optB88-vdW and RPBE are single points on those structures. optB88-vdW is close kin to rev-vdW-DF2, so their agreement shows little, and RPBE has no dispersion, so it binds large fragments too weakly. A star marks what is adsorbed. Each fragment is alone in its cell on a clean face, where a film that grows is crowded and rough. Energies are electronic, with no zero-point energy unless they say so. The slab is Ru56, with its lowest 28 atoms held, in a cell of 0.93 nm² by 25 Å, with a dipole correction. Its k-mesh is 2×2 shifted for structures and 3×3 for energies, which are extrapolated from a Gaussian smearing of 0.2 eV. Each energy had a search for lower electronic states. rev-vdW-DF2's also tested for a magnet, and the other methods have spin only where it found one. Wavenumbers are with the slab held still, so by the reduced mass the stretch of a bond to one of its atoms is too low, by up to about half where that atom is much the lighter. Reactants and products are each at their lowest found, and apart, from runs that aren't among those timed here. Atoms count as bonded within 1.22 times the sum of their covalent radii plus 0.1 Å, and hollows of different stacking aren't told apart.", "search": "The learned potential PET-MAD began 18 scans and 40 guesses with the bonds half made, and refined the lowest, which it also tried at 24 other places. Another learned potential climbed from 32 copies of the lowest tops. DFT tried 4 of the lowest paths, and a lower one may exist. Moves between sites and conformers are taken to be faster than the step. One calculator jumped between all these structures, which is the likely cause of any warning on its trajectory's energy.", "known_errors": ["Against 15 barriers of small molecules on Ru, Rh, Ir and NiAl, derived from measurements (three are those of functionals that match molecular beams, one of them RPBE), the mean absolute error was 0.41 eV (46% of the mean size) in rev-vdW-DF2, 0.50 (55%) in r²SCAN+rVV10, 0.35 (39%) in optB88-vdW and 0.16 (18%) in RPBE. On average rev-vdW-DF2 put the 7 from the gas 0.56 eV (77%) too low, the 5 splittings on the surface 0.29 eV (31%) too low and the 3 recombinations 0.28 eV (22%) too high. In rev-vdW-DF2, 29 differences between them of over 0.2 eV (0.87 on average) were 58% off, and 86% had the right sign. So rev-vdW-DF2 missed our pass mark (0.2 eV and 25%, with differences under 50% off and 85% right in sign). RPBE met it. Trends between faces are barely tested. No measured case had a halogen, a precursor or a large ligand, or was on Mo or a silicide.", "In all 26 whole reactions that were checked against tabulated enthalpies (of metal halides, carbonyls and RuO₄), all four methods put the way from the gaseous precursor to the film too far uphill, by a mean 1.6 to 1.9 eV a molecule (47% to 57% of the mean size). Their spread doesn't show this error, and how it's shared among the steps is unknown.", "A random 162 steps were searched again on PET-MAD alone, about three times as hard and from another seed. In rev-vdW-DF2 its top was over 0.1 eV lower (about 14% of a typical barrier) in 24, and that much higher in 11. Only 10 of the lower ones were converged saddles that lead to the products, and those were at most 0.5 eV lower.", "As a test of the program alone, VASP made r²SCAN+rVV10 single points on the same structures for 1099 steps of smaller fragments without spin. Its barriers differed from our DFT code's by a mean 0.004 eV (0.6% of their mean size), and by at most 0.03."], "outcome": "The top is a saddle that was converged on DFT's forces, with a negative curvature along its mode. DFT relaxations from its two sides gave the structures before and after it. Those could stop at 0.05 eV/Å, so either may be a shelf and no true minimum.", "top_above_the_reactants_eV": {"rev-vdW-DF2": 0.27, "r²SCAN+rVV10": 0.29, "optB88-vdW": 0.26, "RPBE": 0.43, "range": "0.17 eV, 54% of their mean size (0.03 eV without RPBE)"}, "reaction_energy_eV": {"rev-vdW-DF2": -0.27, "r²SCAN+rVV10": -0.25, "optB88-vdW": -0.28, "RPBE": -0.27, "range": "0.03 eV, 11% of their mean size (0.03 eV without RPBE)", "signs": "agree"}, "rates": {"about": "By transition-state theory, at kT/h over the highest in free energy of the top and the two sides, with no tunnelling, diffusion or count of equivalent paths. Where two fragments meet, a constant is per site, and is to be multiplied by both coverages. The adsorbate's atoms vibrate harmonically on a rigid slab, with imaginary modes and those under 50 cm⁻¹ raised to that, which understates the entropy of what is loosely bound.", "°C": [200, 300, 400], "forward": {"rev-vdW-DF2_zero_point_change_to_the_top_eV": -0.04, "rev-vdW-DF2_prefactor_over_the_top_at_300_°C_per_s": "5.6e+12", "log10_rate_constant_per_s": {"rev-vdW-DF2": [10.3, 10.7, 11.1], "r²SCAN+rVV10": [10.0, 10.5, 10.9], "optB88-vdW": [10.3, 10.8, 11.1], "RPBE": [8.5, 9.3, 9.8], "range": [1.8, 1.5, 1.3], "range_without_RPBE": [0.3, 0.3, 0.2]}}, "backward": {"rev-vdW-DF2_zero_point_change_to_the_top_eV": -0.03, "rev-vdW-DF2_prefactor_over_the_top_at_300_°C_per_s": "3.5e+12", "log10_rate_constant_per_s": {"rev-vdW-DF2": [7.1, 8.1, 8.7], "r²SCAN+rVV10": [7.1, 8.1, 8.7], "optB88-vdW": [7.0, 8.0, 8.7], "RPBE": [5.3, 6.6, 7.5], "range": [1.8, 1.5, 1.2], "range_without_RPBE": [0.1, 0.1, 0.0]}}}, "in_rev-vdW-DF2": {"apart": {"Ru(CH3CH)*": "Ru to 4 Ru; C to 2 Ru; H to 1 Ru", "Ru*": "Ru to 4 Ru", "CH3CH*": "C to 3 Ru; H to 1 Ru"}, "along_the_path": {"before": {"eV_against_the_top_on_the_structures_mesh": -0.08, "parting_Ru1–C2_Å": 2.52, "bonded": "Ru to 4 Ru; C to 2 Ru"}, "top": {"eV_against_the_top_on_the_structures_mesh": 0.0, "parting_Ru1–C2_Å": 2.83, "bonded": "Ru to 4 Ru; C to 3 Ru; C to 1 Ru; H to 1 Ru"}, "after": {"eV_against_the_top_on_the_structures_mesh": -0.08, "parting_Ru1–C2_Å": 3.06, "bonded": "Ru to 4 Ru; C to 3 Ru; H to 1 Ru; C to 1 Ru"}}, "at_the_top": {"bonds_to_the_slab_Å": {"Ru1–Ru(s)": [2.41, 2.45, 2.55, 2.57], "C2–Ru(s)": [2.08, 2.14, 2.33], "C4–Ru(s)": [2.51], "H7–Ru(s)": [2.01]}, "own_bonds_Å": {"C2–H3": 1.13, "C2–C4": 1.52, "C4–H5": 1.1, "C4–H6": 1.1, "C4–H7": 1.15}, "bader_charge_e": -0.42, "bader_charges_e": {"Ru1": -0.02, "C2": -0.46, "H3": 0.02, "C4": -0.02, "H5": 0.04, "H6": 0.04, "H7": -0.02}, "work_function_eV": {"clean": 5.2, "with_it": 4.37}, "d_band_centre_of_the_bonded_atoms_when_clean_eV": -1.38, "largest_move_of_a_slab_atom_Å": 0.12, "wavenumbers_cm-1": "227i 101 113 133 176 197 251 317 366 449 891 952 982 1125 1304 1370 1480 2429 2621 2934 2998", "structure_Å": "Ru1 0.00 0.00 1.49; C2 2.55 1.24 1.49; H3 2.47 0.25 2.03; C4 2.97 2.33 2.46; H5 3.68 1.94 3.21; H6 2.11 2.80 2.95; H7 3.52 3.24 2.01; Ru(s) 1.34 1.42 -0.19; Ru(s) 1.30 -1.35 -0.24; Ru(s) -1.31 1.49 0.05; Ru(s) -1.34 -1.41 0.07; Ru(s) 3.57 2.76 0.05; Ru(s) 3.58 0.04 0.05"}}, "run_times": ["a search for a fragment's poses with the learned potential PET-MAD (63 atoms): 265 s on 16 vCPUs (AMD EPYC).", "a search for a step's saddles with the learned potential PET-MAD (63 atoms): 1,013 s on 16 vCPUs (Intel Xeon).", "rev-vdW-DF2 search for a saddle and its ends in our DFT code, with the learned potential PET-MAD choosing the steps, 2 runs (63 atoms): 444 to 1,030 s each on 16 vCPUs (Intel Xeon).", "rev-vdW-DF2 relaxation of a slab in our DFT code (56 atoms): 27 s on 16 vCPUs (AMD EPYC).", "rev-vdW-DF2 single point on a slab in our DFT code, with a search for lower electronic states, 3 runs (56 to 63 atoms): 19 to 386 s each on 16 vCPUs (AMD EPYC).", "r²SCAN+rVV10 single point on a slab in our DFT code, with a search for lower electronic states, 2 runs (56 to 63 atoms): 107 to 413 s each on 16 vCPUs (AMD EPYC, Intel Xeon).", "optB88-vdW single point on a slab in our DFT code, with a search for lower electronic states, 2 runs (56 to 63 atoms): 68 to 82 s each on 16 vCPUs (Intel Xeon).", "RPBE single point on a slab in our DFT code, with a search for lower electronic states, 2 runs (56 to 63 atoms): 29 to 36 s each on 16 vCPUs (AMD EPYC).", "searches for saddles and their ends with a learned potential, and not DFT (63 atoms): 28 s on one shared H100.", "rev-vdW-DF2 force constants of an adsorbate by finite differences in our DFT code, 2 runs (63 atoms): 210 to 276 s each on 16 vCPUs (AMD EPYC)."]}